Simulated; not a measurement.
{"material": "amorphous SiO₂/largely crystalline HfO₂ with an oxide layer of 50% Lu and 50% Sc", "family": "dipole layers between amorphous silica and largely crystalline hafnia", "design": {"dopant": "Sc", "codopant": "Lu", "share": 50}, "added_cations_1e14_per_cm2": {"Lu": 3.63, "Sc": 3.63}, "method": "Learned potentials made this structure. NEP89 quenched the two films, and PET-MAD relaxed them, and then, with every mass set to 25 u, melted the middle of the stack at 5000 K, held it at 3200 K for 4.5 ps, cooled it to 1400 K in 9 ps and then to 100 K, and relaxed it. r²SCAN at 500 eV (PAW, Γ point, dipole correction) then relaxed it for up to 12 steps, towards 0.12 eV/Å. Atoms tagged 0 stayed where the potentials put them, and those tagged 2 moved as one body. The undoped stacks' and crystalline oxides' values were calculated beforehand in the DFT code, with the same PAW files. A threshold shift is the vacuum step of a blank, which is the same stack with a layer of HfO₂, less this stack's.", "check_against_measurements": "This method missed its check: for six elements, differences between mean shifts were 0.32 V off, where 0.25 was allowed and predicting no change gives 0.44. That supports a large change's direction, and not its size. The other quantities are unchecked. No measured shift was compared for Lu. Measured with Sc alone, in other stacks: −0.05 V for a whole film of its oxide, with fixed charge taken out (Adachi et al., ECS Transactions 11(4), 157, 2007).", "limits": "There is no silicon channel, gate metal or fixed charge, and the layer was put at the interface by hand. The potentials have no explicit long-range electrostatics. PET-MAD's energies favour large dipoles more than r²SCAN's do, so it probably exaggerates differences between layers. The slab's free faces can set its gap. The melt's height is fixed by an assumed volume for each oxide, which the added thickness mostly repeats.", "note": "This is one small glass. Its step scatters from glass to glass by 0.6 to 1.2 V, depending on the layer, so only the mean of many is a prediction. A state's shares are as the DFT code divides it among the atoms, and another division would give other shares.", "zero_of_the_shifts": "The blank only adds HfO₂ to HfO₂, which should shift nothing, yet its vacuum step lies 0.26 ± 0.05 V from that of the stack with no layer, for an unknown cause. So the zero of these shifts is unsure by about that much, and those from the blank were mostly more negative than the measured ones. This layer's mean shift is negative from the blank and positive from the stack with no layer, so the calculation doesn't show which way it moves a threshold.", "threshold_shift_of_all_cells_V": {"mean": -0.151, "standard_error": 0.079, "cells": 128, "mean_from_the_stack_with_no_layer": 0.113}, "r2SCAN": {"vacuum_step_hafnia_less_silica_eV": -1.879, "slab_gap_eV": 3.556, "highest_filled_state_shares": {"O": 0.89, "Si": 0.03, "Hf": 0.0, "Lu": 0.07, "Sc": 0.01}, "lowest_empty_state_shares": {"O": 0.41, "Si": 0.0, "Hf": 0.58, "Lu": 0.0, "Sc": 0.0}, "threshold_shift_V": 0.261, "largest_force_left_eV_per_angstrom": 0.072, "dopants": {"Lu": {"effective_coordination_number": 4.95, "oxygen_bond_angstrom": 2.189, "share_of_its_oxygens_on_Si": 0.58, "share_of_its_oxygens_on_Hf": 0.42}, "Sc": {"effective_coordination_number": 4.89, "oxygen_bond_angstrom": 2.087, "share_of_its_oxygens_on_Si": 0.74, "share_of_its_oxygens_on_Hf": 0.11}}, "Si_O_Si_bridges": 37, "oxygens_on_one_Si": 22, "O_O_bonds": 0}, "structure_from_the_learned_potentials": {"cell_angstrom": [10.5, 10.5, 29.0], "elements": "O O O O O O Si Si O Si Si O Si Si O O O Si O O O O O Si O Si O O O O O O Si O O Si Si Si O Si O O O O Si O O O Si O O Si Si Si O Si O O O Si O Si O O O Si O O O Si O O O Hf O Hf O O Hf O O O O O Hf Hf O O O O O O Hf O Hf O O O O Hf O O O O O O Hf Hf Hf Hf O O Hf O O O Hf Hf O O O Hf O O O Hf Hf Hf O Hf O O O Hf Hf O O Hf O O O O O Hf Lu O Lu O O O O O O O Sc Sc Sc Lu O O Sc Lu O O", "tags": "01001011010111000000111110000110010111011001010100001110001000111111111121122112221212221211211211112221111212112222212221212222212112111211211111111111111111111111", "positions_angstrom": [[6.141, 8.973, 7.438], [9.532, 5.032, 13.804], [9.391, 1.949, 9.198], [10.166, 5.298, 6.392], [0.844, 7.666, 9.983], [6.963, 2.756, 8.551], [8.296, 3.259, 9.31], [8.556, 1.13, 12.74], [1.742, 6.793, 5.62], [3.746, 10.29, 10.549], [8.683, 5.002, 6.998], [9.278, 0.682, 11.321], [0.595, 5.089, 13.213], [2.25, 10.071, 15.563], [5.403, 3.307, 6.593], [3.148, 7.397, 7.797], [1.824, 9.548, 8.121], [3.17, 6.574, 6.392], [3.683, 3.306, 8.571], [4.172, 9.455, 9.188], [2.21, 10.303, 10.995], [4.55, 9.766, 11.876], [7.317, 9.146, 15.579], [3.801, 2.72, 10.042], [5.909, 6.083, 11.118], [0.199, 6.823, 6.143], [8.494, 9.266, 6.714], [4.538, 7.1, 5.664], [6.724, 8.22, 5.143], [2.306, 2.677, 10.627], [1.608, 4.576, 14.365], [7.877, 6.436, 6.777], [0.592, 8.653, 8.708], [4.787, 3.876, 10.697], [10.077, 9.801, 9.192], [9.062, 0.421, 9.691], [0.079, 7.314, 11.406], [4.384, 9.968, 13.462], [7.638, 0.006, 8.952], [6.543, 8.052, 14.567], [10.349, 7.663, 20.13], [3.407, 5.007, 6.644], [8.854, 4.558, 8.572], [7.323, 7.361, 13.389], [5.357, 8.448, 6.081], [9.35, 8.388, 16.826], [4.016, 9.436, 6.423], [1.626, 1.792, 13.243], [8.147, 7.855, 5.932], [7.968, 3.675, 6.313], [6.979, 1.038, 6.605], [7.304, 10.127, 7.426], [1.954, 2.958, 12.17], [5.91, 4.892, 10.037], [3.356, 3.538, 12.825], [4.506, 4.257, 7.56], [0.11, 7.644, 7.544], [5.345, 5.358, 8.473], [7.391, 1.246, 15.662], [3.329, 9.028, 7.872], [9.567, 7.525, 5.164], [6.842, 2.643, 6.941], [7.406, 4.125, 10.463], [10.015, 3.389, 16.017], [10.303, 8.662, 12.181], [9.047, 3.75, 14.757], [4.409, 1.259, 10.2], [9.273, 0.127, 13.785], [4.255, 5.674, 14.651], [10.365, 7.076, 16.826], [7.001, 1.222, 12.522], [9.268, 6.395, 11.201], [10.28, 3.583, 23.855], [3.388, 9.133, 18.39], [8.164, 8.243, 19.144], [10.278, 10.274, 22.33], [5.028, 9.156, 22.042], [5.095, 2.706, 18.169], [5.018, 6.358, 19.518], [5.028, 6.434, 21.843], [5.029, 3.904, 22.033], [6.776, 3.584, 23.853], [1.483, 4.961, 18.239], [8.528, 9.159, 22.037], [4.932, 1.295, 19.634], [6.778, 5.022, 22.323], [10.281, 6.39, 23.795], [10.276, 1.14, 23.807], [4.794, 0.076, 18.057], [1.527, 9.154, 22.038], [9.498, 5.938, 17.663], [3.374, 5.117, 20.142], [1.527, 7.682, 23.427], [3.386, 10.4, 20.189], [3.324, 3.865, 18.376], [8.529, 3.909, 22.041], [6.726, 5.44, 20.309], [2.766, 9.75, 13.958], [6.834, 0.685, 19.992], [7.013, 8.01, 17.477], [5.036, 1.183, 21.846], [8.528, 6.436, 21.84], [3.275, 8.83, 23.857], [8.424, 3.217, 18.771], [3.137, 7.547, 19.596], [1.494, 10.073, 18.47], [8.903, 10.437, 15.76], [1.528, 2.435, 23.432], [8.506, 6.296, 19.688], [5.028, 7.683, 23.43], [10.174, 5.101, 20.134], [0.613, 6.682, 15.521], [10.28, 5.02, 22.324], [3.279, 6.387, 23.799], [1.533, 6.431, 21.841], [10.276, 8.831, 23.854], [3.278, 10.268, 22.329], [10.14, 9.1, 18.747], [6.778, 6.39, 23.798], [6.779, 8.832, 23.856], [8.529, 1.188, 21.846], [1.569, 1.071, 19.794], [1.53, 3.902, 22.037], [0.984, 7.592, 17.936], [3.28, 3.581, 23.854], [3.279, 5.02, 22.324], [8.527, 7.686, 23.425], [5.03, 2.436, 23.428], [3.281, 1.139, 23.798], [8.635, 1.43, 19.546], [1.524, 1.182, 21.849], [6.962, 6.161, 18.089], [6.385, 4.366, 13.11], [6.778, 10.274, 22.331], [10.116, 3.927, 17.953], [10.182, 0.082, 20.236], [6.282, 7.021, 15.805], [8.529, 2.436, 23.432], [5.314, 8.147, 18.529], [3.087, 2.383, 19.736], [6.783, 1.141, 23.806], [5.001, 3.065, 15.301], [2.733, 3.698, 16.507], [1.418, 6.412, 19.703], [0.951, 10.241, 12.686], [2.96, 0.987, 15.969], [5.818, 4.96, 16.094], [8.827, 2.6, 13.559], [1.063, 6.438, 12.452], [0.664, 3.927, 12.069], [4.364, 5.514, 17.744], [5.148, 8.728, 14.161], [8.967, 0.241, 17.904], [7.592, 4.029, 15.364], [7.739, 5.825, 12.232], [2.944, 2.737, 14.769], [4.662, 5.093, 12.765], [2.518, 5.783, 15.844], [2.965, 8.88, 16.444], [0.639, 10.16, 15.493], [6.522, 2.525, 13.97], [5.264, 1.212, 16.3], [4.865, 0.865, 14.107], [0.338, 2.334, 18.944]]}, "structure_after_r2SCAN": {"cell_angstrom": [10.5, 10.5, 29.0], "elements": "O O O O O O Si Si O Si Si O Si Si O O O Si O O O O O Si O Si O O O O O O Si O O Si Si Si O Si O O O O Si O O O Si O O Si Si Si O Si O O O Si O Si O O O Si O O O Si O O O Hf O Hf O O Hf O O O O O Hf Hf O O O O O O Hf O Hf O O O O Hf O O O O O O Hf Hf Hf Hf O O Hf O O O Hf Hf O O O Hf O O O Hf Hf Hf O Hf O O O Hf Hf O O Hf O O O O O Hf Lu O Lu O O O O O O O Sc Sc Sc Lu O O Sc Lu O O", "tags": "01001011010111000000111110000110010111011001010100001110001000111111111121122112221212221211211211112221111212112222212221212222212112111211211111111111111111111111", "positions_angstrom": [[6.141, 8.973, 7.438], [9.466, 4.953, 13.73], [9.391, 1.949, 9.198], [10.166, 5.298, 6.392], [0.842, 7.646, 9.968], [6.963, 2.756, 8.551], [8.296, 3.259, 9.312], [8.499, 1.072, 12.679], [1.742, 6.793, 5.62], [3.722, 10.272, 10.541], [8.683, 5.002, 6.998], [9.274, 0.645, 11.296], [0.533, 5.02, 13.148], [2.191, 9.975, 15.484], [5.403, 3.307, 6.593], [3.148, 7.397, 7.797], [1.824, 9.548, 8.121], [3.17, 6.574, 6.392], [3.683, 3.306, 8.571], [4.172, 9.455, 9.188], [2.187, 10.281, 10.982], [4.528, 9.676, 11.828], [7.147, 9.122, 15.55], [3.79, 2.706, 10.036], [5.88, 6.068, 11.116], [0.199, 6.823, 6.143], [8.494, 9.266, 6.714], [4.538, 7.1, 5.664], [6.724, 8.22, 5.143], [2.277, 2.663, 10.572], [1.544, 4.484, 14.288], [7.877, 6.436, 6.777], [0.592, 8.653, 8.708], [4.776, 3.866, 10.69], [10.077, 9.801, 9.192], [9.06, 0.417, 9.673], [0.052, 7.255, 11.366], [4.344, 9.829, 13.411], [7.638, 0.006, 8.952], [6.512, 7.979, 14.488], [10.254, 7.51, 20.031], [3.407, 5.007, 6.644], [8.854, 4.558, 8.572], [7.387, 7.387, 13.325], [5.357, 8.448, 6.081], [9.23, 8.237, 16.714], [4.016, 9.436, 6.423], [1.593, 1.74, 13.184], [8.147, 7.855, 5.932], [7.968, 3.675, 6.313], [6.979, 1.038, 6.605], [7.304, 10.127, 7.426], [1.912, 2.912, 12.115], [5.898, 4.883, 10.028], [3.322, 3.477, 12.772], [4.506, 4.257, 7.56], [0.11, 7.644, 7.544], [5.345, 5.358, 8.473], [7.379, 1.198, 15.583], [3.329, 9.028, 7.872], [9.567, 7.525, 5.164], [6.842, 2.643, 6.941], [7.392, 4.12, 10.463], [9.985, 3.262, 15.91], [10.263, 8.589, 12.156], [8.998, 3.66, 14.679], [4.393, 1.249, 10.236], [9.185, 0.051, 13.724], [4.173, 5.589, 14.593], [10.241, 6.926, 16.697], [6.952, 1.179, 12.426], [9.248, 6.332, 11.14], [10.172, 3.429, 23.74], [3.311, 8.992, 18.304], [8.065, 8.085, 19.055], [10.171, 10.119, 22.214], [4.921, 9.001, 21.927], [5.018, 2.569, 18.088], [4.915, 6.215, 19.414], [4.92, 6.279, 21.728], [4.922, 3.749, 21.918], [6.669, 3.43, 23.737], [1.383, 4.78, 18.161], [8.421, 9.004, 21.921], [4.836, 1.149, 19.518], [6.671, 4.868, 22.208], [10.173, 6.235, 23.679], [10.169, 0.986, 23.691], [4.735, -0.076, 17.952], [1.42, 8.999, 21.922], [9.399, 5.774, 17.543], [3.279, 4.962, 20.038], [1.42, 7.527, 23.311], [3.287, 10.242, 20.075], [3.25, 3.721, 18.272], [8.422, 3.754, 21.925], [6.617, 5.274, 20.197], [2.725, 9.657, 13.89], [6.739, 0.544, 19.889], [6.922, 7.9, 17.392], [4.929, 1.028, 21.73], [8.421, 6.281, 21.725], [3.168, 8.675, 23.741], [8.322, 3.08, 18.663], [3.029, 7.395, 19.486], [1.393, 9.907, 18.367], [8.819, 10.344, 15.682], [1.421, 2.28, 23.316], [8.393, 6.13, 19.563], [4.92, 7.528, 23.314], [10.069, 4.943, 20.022], [0.5, 6.566, 15.391], [10.173, 4.866, 22.208], [3.172, 6.232, 23.683], [1.425, 6.276, 21.725], [10.169, 8.676, 23.738], [3.171, 10.113, 22.213], [10.045, 8.934, 18.646], [6.67, 6.236, 23.682], [6.671, 8.677, 23.74], [8.422, 1.034, 21.73], [1.457, 0.91, 19.673], [1.423, 3.747, 21.921], [0.864, 7.415, 17.818], [3.172, 3.426, 23.738], [3.172, 4.865, 22.208], [8.42, 7.531, 23.31], [4.922, 2.282, 23.312], [3.174, 0.984, 23.682], [8.544, 1.29, 19.432], [1.417, 1.027, 21.733], [6.865, 6.042, 17.984], [6.326, 4.36, 13.112], [6.671, 10.119, 22.215], [10.028, 3.771, 17.848], [10.08, -0.084, 20.131], [6.324, 6.886, 15.678], [8.421, 2.281, 23.317], [5.206, 7.995, 18.426], [2.97, 2.215, 19.599], [6.675, 0.987, 23.69], [4.958, 2.945, 15.22], [2.662, 3.591, 16.412], [1.316, 6.256, 19.587], [0.88, 10.194, 12.663], [2.922, 0.876, 15.894], [5.759, 4.854, 15.995], [8.779, 2.535, 13.472], [1.028, 6.361, 12.396], [0.603, 3.858, 12.005], [4.285, 5.376, 17.65], [5.067, 8.538, 14.064], [8.856, 0.084, 17.817], [7.563, 3.94, 15.316], [7.72, 5.8, 12.203], [2.905, 2.642, 14.695], [4.605, 5.069, 12.697], [2.434, 5.69, 15.767], [2.868, 8.758, 16.362], [0.583, 10.079, 15.396], [6.464, 2.478, 13.87], [5.256, 1.085, 16.214], [4.88, 0.692, 14.07], [0.202, 2.152, 18.836]]}, "run_times": ["melt and quench of 2 cells with the learned potential PET-MAD, 64 runs (164 atoms): 2,068 to 5,318 s each on 4 vCPUs (AMD EPYC, Intel Xeon).", "r²SCAN relaxation, 128 runs (164 atoms): 130 to 958 s each on 16 vCPUs (AMD EPYC, Intel Xeon).", "HSE06 single point, 4 runs (164 atoms): 495 to 709 s each on 16 vCPUs (AMD EPYC)."]}